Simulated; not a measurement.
{"formula": "FeCo8Ir2", "space_group": "C2/m", "property": "plasma frequency and Fermi velocity", "method": {"name": "r²SCAN", "program": "The DFT code and BoltzTraP2 26.3.1", "known_error": "In our tests on 28 metals, its plasma frequencies missed the measured ones by 13% in the median and were mostly too high, most of all in the magnets Fe and FeSn, at 1.7 and 2.6 times the measured."}, "notes": ["BoltzTraP2 interpolated the bands from 9898 irreducible k-points. The sums over the Fermi surface are at 300 K, without spin–orbit coupling. The plasma frequency is Drude's, unscreened. All electrons are taken to have one mean free path λ, which isn't calculated. Correlations that make electrons heavier are left out.", "These are the figures of the magnetic order that is given, and can change much with that order.", "The remaining notes are on the crystal's structure and ground state.", "r²SCAN puts the magnetic metals Cr, Fe and Co too low in energy beside many of their compounds, so one that has been made can seem unstable, most of all where that element is among its competing phases.", "r²SCAN can give a metal moments that are too large, or that the real one lacks, and can choose the wrong order."], "values": {"plasma_frequency_eV": 4.56, "rms_fermi_velocity_1e5_m_per_s": 3.48, "resistivity_times_mean_free_path_1e-16_ohm_m2": 9.92, "lowest_plasma_frequency_eV": 4.17, "highest_plasma_frequency_eV": 4.92, "resistivity_times_mean_free_path_along_best_axis_1e-16_ohm_m2": 7.59, "resistivity_times_mean_free_path_along_worst_axis_1e-16_ohm_m2": 12.0, "spin_polarisation_of_current_percent": 21}, "structure": {"cell": {"a": 12.96, "b": 3.623, "c": 5.718, "beta": 105.81}, "sites": [["Fe", "2a", 0, 0, 0], ["Co", "4i", 0.0865, 0, 0.4563], ["Co", "4i", 0.179, 0, 0.91], ["Co", "4i", 0.3673, 0, 0.8261], ["Co", "4i", 0.4558, 0, 0.2765], ["Ir", "4i", 0.2741, 0, 0.3546]], "relaxed_in": "r²SCAN", "starting_structure": "a calculated one from the Alexandria database"}, "ground_state": {"method": "r²SCAN", "program": "dft", "energy_above_hull_meV_per_atom": 64, "magnetic_order": "ferromagnetic"}, "notes_on_the_results": {"notes": ["The plasma frequency is 4.92 eV along b, 4.57 at 3° from the normal to the bc plane and 4.17 at 3° from c, with a root mean square of 4.56.", "The resistivity times λ is 7.59 × 10⁻¹⁶ Ω m² along b, 11.4 at 18° from the normal to the bc plane and 12.0 at 18° from c, with a harmonic mean of 9.92.", "The mean plasma frequency is 3.54 eV for the majority spin and 2.88 eV for the minority spin, which add in squares. In these sums the two spins have 0.16 and 0.61 states per eV and atom, with root-mean-square velocities of 5.92 and 2.47 × 10⁵ m/s. With one relaxation time, the current's spin polarisation is 21%, in favour of the majority spin."]}, "run_times": {"this_property": ["r²SCAN single point with band energies, 51 runs (11 atoms, 800 k-points, spin-polarised): from 40 s (bands at 304 k-points) to 1.9 min (bands at 342 k-points) on 16 vCPUs (Intel Xeon), summing to 58 min.", "BoltzTraP2, band interpolation and Boltzmann transport, 3 runs (11 atoms, 20 bands): from 14 s (168 irreducible k-points) to 24 s (1,217 irreducible k-points) on 4 vCPUs (AMD EPYC), summing to 53 s.", "BoltzTraP2, band interpolation and Boltzmann transport, 2 runs (11 atoms, 20 bands): 53 s (3,724 irreducible k-points) and 4.5 min (9,898 irreducible k-points) on 32 vCPUs.", "Together these used 18 vCPU-hours."]}}